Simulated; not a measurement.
{"formula": "Zn(IO3)2·2H2O", "space_group": "P-1", "property": "Bader charges", "method": {"name": "r²SCAN+rVV10, with Bader's analysis of the density", "program": "our DFT code", "known_error": "In our tests on over 100 crystals, our DFT code's and VASP's mean charges of an element differed by 0.01 e in the median, and by about 0.3 e at most, in perchlorates, where our DFT code's match a calculation with all the electrons."}, "notes": ["Sites are numbered by element in the order of the structure's list, and are given only where an element's atoms differ by 0.05 e or more.", "A Bader charge is not an oxidation state: in a salt it's usually smaller, and in an alloy it also counts how the atoms share the space.", "Our own script averages the atoms' charges, and gives any maximum of the density on a bond between two like atoms of a non-metal or metalloid to those atoms.", "The values leave out spin–orbit coupling.", "The remaining notes are on the crystal's structure and ground state.", "The gap in r²SCAN+rVV10 is typically 20 to 30% too narrow, by our tests."], "values": {"mean_charges_e": {"Zn": 1.45, "H": 0.65, "I": 2.71, "O": -1.18}, "charges_of_unlike_sites_e": {"O1": -1.14, "O2": -1.16, "O3": -1.17, "O4": -1.15, "O5": -1.16, "O6": -1.27, "O7": -1.25, "O8": -1.14}, "mean_basin_volumes_Å3": {"Zn": 8.8, "H": 1.5, "I": 16.6, "O": 15.0}}, "structure": {"cell": {"a": 4.785, "b": 6.584, "c": 10.859, "alpha": 99.3, "beta": 90.8, "gamma": 93.54}, "sites": [["Zn", "1a", 0, 0, 0], ["Zn", "1b", 0, 0, 0.5], ["H", "2i", 0.2342, 0.3749, 0.0192], ["H", "2i", 0.3057, 0.3483, 0.5516], ["H", "2i", 0.4628, 0.2287, 0.0455], ["H", "2i", 0.4575, 0.2042, 0.4439], ["I", "2i", 0.0987, 0.7038, 0.7284], ["I", "2i", 0.3694, 0.7767, 0.2278], ["O", "2i", 0.1476, 0.5664, 0.142], ["O", "2i", 0.2011, 0.7889, 0.3771], ["O", "2i", 0.2048, 0.9875, 0.1689], ["O", "2i", 0.2357, 0.8002, 0.8858], ["O", "2i", 0.2571, 0.9039, 0.6453], ["O", "2i", 0.2737, 0.2396, 0.4774], ["O", "2i", 0.309, 0.2415, 0.9856], ["O", "2i", 0.3571, 0.5184, 0.6825]], "relaxed_in": "r²SCAN+rVV10", "starting_structure": "a calculated one from the Materials Project"}, "ground_state": {"method": "r²SCAN+rVV10", "program": "our DFT code", "energy_above_hull_meV_per_atom": 0, "magnetic_order": "none"}, "run_times": {"this_property": ["Our DFT code, r²SCAN+rVV10 single point with Bader charges (30 atoms, 120 k-points): 23 s on 16 vCPUs (AMD EPYC)."]}}